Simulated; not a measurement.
{"material": "amorphous Nb₀.₇Ti₀.₃O₂.₃₅ on InGaAs₂", "family": "amorphous insulators on silicon, germanium and other cubic channels", "design": {"channel": "InGaAs2", "host": "Nb", "guest": "Ti", "share": 0.3, "nitrogen": 0}, "what": "one periodic stack of amorphous Nb₀.₇Ti₀.₃O₂.₃₅ and InGaAs₂(001), with two interfaces", "formula": "Ga24In24Nb28Ti12As40O106", "method": "A stack is periodic, with two abrupt interfaces on InGaAs₂(001), and has no native oxide, interlayer, hydrogen or fixed charge. Both of the channel's faces end in Ga and In. The insulator has just enough extra anions to take the electrons of the faces' cut bonds. The channel is an unstrained, ordered cell of eight atoms, and not a random alloy. The insulator was melted and quenched between the faces by the learned potential PET-MAD, with every mass set to 25 u, under restraints that keep the channel whole, its back bonds free of anions, the anions apart and the film unpolarised. Then r²SCAN relaxed it for up to about eight steps at one k-point, with the channel's inner planes held, and lined up the two sides by the potentials at their atoms. The insulator's edges are medians over 6 cells of the glass alone, which PET-MAD quenched and r²SCAN relaxed. They are from PBE0 with 1/ε∞ of exact exchange, in one snapshot of PET-MAD's zero-point and 300 K vibrations. The channel's edges are HSE06's at r²SCAN's lattice, with the valence edge raised as spin–orbit coupling raises r²SCAN's. The code is our DFT code, but for the channel's lattice and spin–orbit shift and the glass's ε∞, which are VASP's.", "check_against_measurements": {"summary": "This method failed its check, against internal photoemission from one group on 12 channels and photoemission from seven groups on silicon. Between channels, a change in the insulator's conduction edge over the channel's valence edge was 0.68 eV off (root mean square), where 0.5 was allowed and predicting no change gives 0.70. A change of insulator was 0.69 eV off for electrons, against 0.64, and 0.87 for holes, against 0.92. Without silica, both were about twice as far off as predicting no change. Against internal photoemission, the conduction edges of insulators other than silica lay 0.5 eV too low on silicon, on average, and 0.5 eV too high on germanium. Barriers for holes were 0.7 eV too high on average, and Al₂O₃'s and HfO₂'s on silicon 0.9 to 2.3 eV too high. Nine of the alloy channels weren't compared, SiGe among them. The channel's gap, which the barrier for electrons subtracts, is unchecked, as are the density, the permittivity and the bonds.", "properties": {}}, "caveats": ["The potential feels no long-range field, and it sets where the ions near the interface end up, and so the interface's dipole. Melting eight pairs again in r²SCAN moved their mean barriers by up to 0.7 eV, and the standard errors leave that out.", "A stack has a gap if r²SCAN gives it over 0.3 eV at its one k-point. The others are averaged in, and the mean is unsound if they are the majority.", "By our own rule, a cell is partly crystallised if its cations' strongest Bragg peak is over half a perfect crystal's. Glassy ones have 0.15 to 0.4 of it, and some lie between.", "The hybrid's gaps of these glasses can miss those of real films by about 2 eV either way. Silica's is 9.9 eV against a measured 8.9 (Afanas'ev and Stesmans, 2000)."], "this_stack": {"electron_barrier_ev": 1.506, "hole_barrier_ev": 3.286, "r2scan_gap_at_one_k_point_ev": 1.457}, "mean_of_all_stacks": {"electron_barrier_ev": 1.396, "hole_barrier_ev": 3.396, "percent_with_a_gap": 100.0}, "partly_crystallised": false, "strongest_bragg_peak_of_the_cations": 0.286, "mean_atom_of_the_channel_faces": {"bonds_to_insulator_anions": 2.25, "bonds_to_insulator_cations": 0.125, "bonds_along_the_face": 0.0, "share_with_under_four_bonds": 0.0}, "largest_force_left_ev_angstrom": 0.091, "quench_ps": 14.1, "structure_from_learned_potential": {"lattice_angstrom": [[11.782, 0.0, 0.0], [0.0, 11.782, 0.0], [0.0, 0.0, 34.021]], "sites_fractional": [["Ga", 0.9554, 0.0039, 0.4322], ["In", 0.2551, 0.2969, 0.4415], ["Ga", 0.9762, 0.479, 0.4264], ["In", 0.2771, 0.7951, 0.4316], ["Ga", 0.5059, 0.0078, 0.4219], ["In", 0.717, 0.2217, 0.4271], ["Ga", 0.5049, 0.5316, 0.4386], ["In", 0.759, 0.765, 0.4436], ["As", 0.1145, 0.3709, 0.3859], ["As", 0.3701, 0.1396, 0.3928], ["As", 0.1025, 0.8839, 0.3943], ["As", 0.385, 0.6373, 0.3907], ["As", 0.5994, 0.3811, 0.3943], ["As", 0.8718, 0.1283, 0.3821], ["As", 0.6208, 0.864, 0.3888], ["As", 0.8755, 0.6324, 0.3921], ["Ga", 0.9997, 0.2483, 0.3441], ["In", 0.2458, 0.0035, 0.3485], ["Ga", 0.0, 0.748, 0.3483], ["In", 0.252, 0.5031, 0.3473], ["Ga", 0.493, 0.2507, 0.3479], ["In", 0.7433, 0.9917, 0.3441], ["Ga", 0.5033, 0.7493, 0.3456], ["In", 0.7449, 0.4987, 0.3489], ["As", 0.1151, 0.125, 0.303], ["As", 0.385, 0.375, 0.303], ["As", 0.1151, 0.625, 0.303], ["As", 0.385, 0.875, 0.303], ["As", 0.6151, 0.125, 0.303], ["As", 0.885, 0.375, 0.303], ["As", 0.6151, 0.625, 0.303], ["As", 0.885, 0.875, 0.303], ["Ga", 0.0, 0.0, 0.2597], ["In", 0.25, 0.25, 0.2597], ["Ga", 0.0, 0.5, 0.2597], ["In", 0.25, 0.75, 0.2597], ["Ga", 0.5, 0.0, 0.2597], ["In", 0.75, 0.25, 0.2597], ["Ga", 0.5, 0.5, 0.2597], ["In", 0.75, 0.75, 0.2597], ["As", 0.1151, 0.375, 0.2164], ["As", 0.385, 0.125, 0.2164], ["As", 0.1151, 0.875, 0.2164], ["As", 0.385, 0.625, 0.2164], ["As", 0.6151, 0.375, 0.2164], ["As", 0.885, 0.125, 0.2164], ["As", 0.6151, 0.875, 0.2164], ["As", 0.885, 0.625, 0.2164], ["Ga", 0.0, 0.25, 0.1732], ["In", 0.25, 0.0, 0.1732], ["Ga", 0.0, 0.75, 0.1732], ["In", 0.25, 0.5, 0.1732], ["Ga", 0.5, 0.25, 0.1732], ["In", 0.75, 0.0, 0.1732], ["Ga", 0.5, 0.75, 0.1732], ["In", 0.75, 0.5, 0.1732], ["As", 0.1151, 0.125, 0.1299], ["As", 0.385, 0.375, 0.1299], ["As", 0.1151, 0.625, 0.1299], ["As", 0.385, 0.875, 0.1299], ["As", 0.6151, 0.125, 0.1299], ["As", 0.885, 0.375, 0.1299], ["As", 0.6151, 0.625, 0.1299], ["As", 0.885, 0.875, 0.1299], ["Ga", 0.0011, 0.9979, 0.0885], ["In", 0.243, 0.2603, 0.0839], ["Ga", 0.002, 0.4904, 0.0843], ["In", 0.2495, 0.7499, 0.0878], ["Ga", 0.5, 0.0013, 0.0879], ["In", 0.7541, 0.251, 0.0842], ["Ga", 0.4993, 0.4978, 0.087], ["In", 0.7505, 0.7509, 0.0874], ["As", 0.1172, 0.3841, 0.0351], ["As", 0.3948, 0.1332, 0.0458], ["As", 0.119, 0.8793, 0.0452], ["As", 0.376, 0.6183, 0.0449], ["As", 0.6199, 0.39, 0.0412], ["As", 0.8919, 0.1152, 0.0444], ["As", 0.6166, 0.8778, 0.0444], ["As", 0.8719, 0.6165, 0.0438], ["Ga", 0.0121, 0.2279, 0.9987], ["In", 0.2608, 0.0084, 0.0051], ["Ga", 0.0009, 0.7401, 0.0104], ["In", 0.239, 0.549, 0.9882], ["Ga", 0.527, 0.2413, 0.0026], ["In", 0.7371, 0.0127, 0.0012], ["Ga", 0.4853, 0.7573, 0.0082], ["In", 0.7148, 0.5412, 0.9926], ["O", 0.4359, 0.9658, 0.8275], ["Nb", 0.2164, 0.9651, 0.6954], ["Ti", 0.5346, 0.3943, 0.6176], ["Ti", 0.4751, 0.9168, 0.5044], ["O", 0.8936, 0.2174, 0.7695], ["O", 0.5273, 0.1449, 0.7035], ["O", 0.4009, 0.87, 0.758], ["Nb", 0.5541, 0.1591, 0.6504], ["Nb", 0.4719, 0.8289, 0.8575], ["O", 0.1842, 0.9003, 0.7443], ["O", 0.5029, 0.7618, 0.6253], ["O", 0.9808, 0.3183, 0.6291], ["O", 0.3092, 0.6474, 0.7947], ["O", 0.4032, 0.6591, 0.8701], ["Nb", 0.7706, 0.1962, 0.9367], ["Ti", 0.8587, 0.3312, 0.7353], ["Nb", 0.9756, 0.2487, 0.4828], ["O", 0.488, 0.8125, 0.9159], ["O", 0.2873, 0.2144, 0.905], ["Nb", 0.1831, 0.5607, 0.4851], ["O", 0.7831, 0.5084, 0.9378], ["O", 0.0272, 0.1039, 0.4657], ["Ti", 0.1799, 0.1192, 0.9224], ["O", 0.6257, 0.6259, 0.4529], ["O", 0.6472, 0.6478, 0.8934], ["O", 0.5108, 0.7469, 0.8102], ["O", 0.3937, 0.7054, 0.7041], ["O", 0.1963, 0.8039, 0.675], ["Ti", 0.9279, 0.0113, 0.6812], ["Nb", 0.3156, 0.8439, 0.9331], ["O", 0.7872, 0.0421, 0.9435], ["Ti", 0.498, 0.1635, 0.5566], ["O", 0.2858, 0.658, 0.6361], ["Nb", 0.3521, 0.0091, 0.7751], ["O", 0.8415, 0.0225, 0.7288], ["O", 0.445, 0.2952, 0.6388], ["Nb", 0.99, 0.7189, 0.843], ["O", 0.8741, 0.1625, 0.6732], ["O", 0.6677, 0.0526, 0.6395], ["O", 0.9784, 0.1045, 0.8321], ["O", 0.3828, 0.2663, 0.5509], ["O", 0.6281, 0.903, 0.4973], ["O", 0.9133, 0.4103, 0.8662], ["O", 0.282, 0.512, 0.7006], ["Nb", 0.7521, 0.2975, 0.5529], ["O", 0.5939, 0.2953, 0.803], ["O", 0.383, 0.8619, 0.9878], ["Nb", 0.7764, 0.5579, 0.8863], ["O", 0.6728, 0.8834, 0.5861], ["O", 0.6267, 0.6478, 0.5546], ["O", 0.4457, 0.0539, 0.5214], ["O", 0.8362, 0.9296, 0.4591], ["O", 0.6583, 0.2851, 0.6485], ["O", 0.8124, 0.1594, 0.475], ["Nb", 0.8701, 0.0639, 0.7796], ["O", 0.084, 0.5734, 0.8172], ["Nb", 0.5996, 0.3084, 0.8624], ["O", 0.1197, 0.3116, 0.4835], ["O", 0.6136, 0.9061, 0.8582], ["O", 0.1168, 0.6726, 0.7314], ["O", 0.125, 0.813, 0.8153], ["O", 0.6477, 0.289, 0.9164], ["Nb", 0.3929, 0.4109, 0.5275], ["O", 0.3519, 0.9395, 0.6624], ["O", 0.8162, 0.9977, 0.5436], ["O", 0.8756, 0.4469, 0.7687], ["Nb", 0.9897, 0.4161, 0.6692], ["O", 0.8638, 0.5967, 0.8347], ["O", 0.5933, 0.2933, 0.5756], ["O", 0.0651, 0.5605, 0.6588], ["O", 0.067, 0.2301, 0.9026], ["O", 0.1631, 0.8142, 0.9389], ["O", 0.7044, 0.2808, 0.7335], ["Ti", 0.5687, 0.7782, 0.5768], ["O", 0.9385, 0.7404, 0.7874], ["O", 0.0867, 0.0389, 0.6774], ["O", 0.452, 0.8181, 0.5446], ["O", 0.8771, 0.956, 0.6346], ["O", 0.7899, 0.6655, 0.4954], ["O", 0.3016, 0.0746, 0.7265], ["Nb", 0.6689, 0.5754, 0.5076], ["O", 0.4768, 0.0981, 0.6034], ["O", 0.9428, 0.7976, 0.9639], ["O", 0.9066, 0.2739, 0.5321], ["O", 0.0834, 0.6297, 0.9759], ["Nb", 0.9723, 0.2473, 0.8623], ["O", 0.8292, 0.2039, 0.8832], ["O", 0.2535, 0.4882, 0.5302], ["O", 0.5766, 0.659, 0.9746], ["O", 0.5088, 0.586, 0.7486], ["O", 0.0443, 0.329, 0.8178], ["O", 0.2263, 0.711, 0.4824], ["O", 0.7183, 0.4238, 0.5165], ["O", 0.8361, 0.4046, 0.6811], ["Nb", 0.0899, 0.9664, 0.8346], ["O", 0.1289, 0.6811, 0.8791], ["Nb", 0.5612, 0.2457, 0.7515], ["Nb", 0.3614, 0.351, 0.9206], ["Nb", 0.9656, 0.4679, 0.8155], ["Nb", 0.0423, 0.808, 0.7532], ["O", 0.5261, 0.5041, 0.6624], ["Nb", 0.4438, 0.505, 0.7079], ["Ti", 0.0363, 0.7185, 0.9331], ["O", 0.4074, 0.9061, 0.4544], ["O", 0.9717, 0.8627, 0.7093], ["Ti", 0.4251, 0.7112, 0.7687], ["O", 0.2484, 0.4325, 0.944], ["O", 0.2563, 0.4963, 0.4447], ["O", 0.2653, 0.4732, 0.8633], ["O", 0.6183, 0.0829, 0.4494], ["O", 0.4637, 0.3602, 0.7319], ["O", 0.3464, 0.6723, 0.9476], ["O", 0.285, 0.007, 0.9437], ["Nb", 0.7375, 0.0311, 0.4985], ["O", 0.7867, 0.3838, 0.595], ["O", 0.8, 0.1682, 0.5941], ["Ti", 0.8186, 0.2611, 0.6371], ["O", 0.4529, 0.3431, 0.8697], ["O", 0.9655, 0.8665, 0.8593], ["O", 0.9033, 0.3499, 0.4467], ["O", 0.0314, 0.5477, 0.4719], ["O", 0.2236, 0.0291, 0.8083], ["O", 0.8875, 0.2623, 0.9655], ["O", 0.6905, 0.4444, 0.8596], ["O", 0.1251, 0.1391, 0.9746], ["Ti", 0.7692, 0.0011, 0.6], ["Nb", 0.1861, 0.6342, 0.6831], ["O", 0.5944, 0.1424, 0.8612], ["O", 0.4648, 0.4668, 0.5764], ["O", 0.0193, 0.3443, 0.7154], ["O", 0.3872, 0.3341, 0.4783], ["O", 0.6535, 0.1681, 0.984], ["O", 0.4743, 0.4863, 0.9255], ["O", 0.6548, 0.1493, 0.5307], ["O", 0.1298, 0.0169, 0.8849], ["Nb", 0.3733, 0.7787, 0.656], ["Ti", 0.5883, 0.0314, 0.8276], ["O", 0.4919, 0.1069, 0.7791], ["Nb", 0.2526, 0.6127, 0.8482], ["O", 0.3159, 0.861, 0.8776], ["O", 0.4331, 0.2872, 0.9629], ["O", 0.5007, 0.5127, 0.4951], ["Nb", 0.4964, 0.6374, 0.9229], ["O", 0.9213, 0.6662, 0.8973], ["O", 0.7287, 0.0398, 0.8015], ["O", 0.9959, 0.9592, 0.7823]]}, "structure_after_r2scan": {"lattice_angstrom": [[11.782, 0.0, 0.0], [0.0, 11.782, 0.0], [0.0, 0.0, 34.021]], "sites_fractional": [["Ga", 0.9645, 0.0005, 0.4305], ["In", 0.264, 0.2946, 0.4406], ["Ga", 0.9844, 0.4737, 0.4265], ["In", 0.284, 0.7909, 0.4321], ["Ga", 0.5131, 0.0049, 0.4235], ["In", 0.7282, 0.2217, 0.4277], ["Ga", 0.513, 0.527, 0.4389], ["In", 0.7623, 0.7578, 0.4429], ["As", 0.1203, 0.3677, 0.3855], ["As", 0.3768, 0.1367, 0.3936], ["As", 0.1084, 0.8783, 0.3942], ["As", 0.3912, 0.635, 0.3908], ["As", 0.6048, 0.3778, 0.3946], ["As", 0.8767, 0.126, 0.3816], ["As", 0.6244, 0.8616, 0.3892], ["As", 0.8823, 0.6288, 0.3924], ["Ga", 0.0011, 0.2493, 0.344], ["In", 0.2475, 0.0038, 0.349], ["Ga", 0.001, 0.7473, 0.3478], ["In", 0.2539, 0.5049, 0.3475], ["Ga", 0.4954, 0.2502, 0.3478], ["In", 0.744, 0.9921, 0.3443], ["Ga", 0.5043, 0.7504, 0.3456], ["In", 0.747, 0.5, 0.3492], ["As", 0.1151, 0.125, 0.303], ["As", 0.385, 0.375, 0.303], ["As", 0.1151, 0.625, 0.303], ["As", 0.385, 0.875, 0.303], ["As", 0.6151, 0.125, 0.303], ["As", 0.885, 0.375, 0.303], ["As", 0.6151, 0.625, 0.303], ["As", 0.885, 0.875, 0.303], ["Ga", 0.0, 0.0, 0.2597], ["In", 0.25, 0.25, 0.2597], ["Ga", 0.0, 0.5, 0.2597], ["In", 0.25, 0.75, 0.2597], ["Ga", 0.5, 0.0, 0.2597], ["In", 0.75, 0.25, 0.2597], ["Ga", 0.5, 0.5, 0.2597], ["In", 0.75, 0.75, 0.2597], ["As", 0.1151, 0.375, 0.2164], ["As", 0.385, 0.125, 0.2164], ["As", 0.1151, 0.875, 0.2164], ["As", 0.385, 0.625, 0.2164], ["As", 0.6151, 0.375, 0.2164], ["As", 0.885, 0.125, 0.2164], ["As", 0.6151, 0.875, 0.2164], ["As", 0.885, 0.625, 0.2164], ["Ga", 0.0, 0.25, 0.1732], ["In", 0.25, 0.0, 0.1732], ["Ga", 0.0, 0.75, 0.1732], ["In", 0.25, 0.5, 0.1732], ["Ga", 0.5, 0.25, 0.1732], ["In", 0.75, 0.0, 0.1732], ["Ga", 0.5, 0.75, 0.1732], ["In", 0.75, 0.5, 0.1732], ["As", 0.1151, 0.125, 0.1299], ["As", 0.385, 0.375, 0.1299], ["As", 0.1151, 0.625, 0.1299], ["As", 0.385, 0.875, 0.1299], ["As", 0.6151, 0.125, 0.1299], ["As", 0.885, 0.375, 0.1299], ["As", 0.6151, 0.625, 0.1299], ["As", 0.885, 0.875, 0.1299], ["Ga", 0.0014, 0.9975, 0.0884], ["In", 0.2439, 0.2591, 0.084], ["Ga", 0.0024, 0.4904, 0.0847], ["In", 0.249, 0.7507, 0.0877], ["Ga", 0.4994, 0.0018, 0.0876], ["In", 0.7525, 0.2518, 0.0844], ["Ga", 0.4996, 0.4977, 0.0868], ["In", 0.751, 0.7498, 0.0876], ["As", 0.1146, 0.3805, 0.0352], ["As", 0.3938, 0.1326, 0.0448], ["As", 0.1179, 0.8786, 0.0441], ["As", 0.3755, 0.6169, 0.045], ["As", 0.6172, 0.3864, 0.0401], ["As", 0.8901, 0.115, 0.0445], ["As", 0.6161, 0.8764, 0.0446], ["As", 0.872, 0.6145, 0.0436], ["Ga", 0.0092, 0.2238, 0.9978], ["In", 0.2587, 0.0076, 0.0044], ["Ga", 0.0017, 0.7377, 0.0102], ["In", 0.236, 0.5412, 0.9905], ["Ga", 0.5232, 0.2393, 0.0002], ["In", 0.7372, 0.0104, 0.0017], ["Ga", 0.4844, 0.7559, 0.0087], ["In", 0.7176, 0.5357, 0.993], ["O", 0.4365, 0.952, 0.8252], ["Nb", 0.2264, 0.9514, 0.6939], ["Ti", 0.5468, 0.3824, 0.6176], ["Ti", 0.4854, 0.9047, 0.5051], ["O", 0.9076, 0.1991, 0.766], ["O", 0.5455, 0.1291, 0.7033], ["O", 0.4073, 0.852, 0.7571], ["Nb", 0.5714, 0.1456, 0.6501], ["Nb", 0.4738, 0.8202, 0.8573], ["O", 0.1985, 0.8942, 0.7452], ["O", 0.5163, 0.743, 0.6271], ["O", 0.9969, 0.3033, 0.6294], ["O", 0.3127, 0.6324, 0.7956], ["O", 0.4021, 0.6541, 0.8706], ["Nb", 0.7666, 0.1906, 0.9369], ["Ti", 0.8671, 0.3179, 0.734], ["Nb", 0.9877, 0.2428, 0.4821], ["O", 0.4904, 0.807, 0.9157], ["O", 0.2761, 0.2158, 0.9034], ["Nb", 0.1933, 0.5545, 0.4854], ["O", 0.7829, 0.5028, 0.9375], ["O", 0.0369, 0.0989, 0.4642], ["Ti", 0.1766, 0.1152, 0.9219], ["O", 0.6328, 0.6214, 0.4537], ["O", 0.6474, 0.6416, 0.8932], ["O", 0.514, 0.7328, 0.8111], ["O", 0.3956, 0.6845, 0.7038], ["O", 0.2088, 0.7928, 0.676], ["Ti", 0.9406, 0.9993, 0.6796], ["Nb", 0.3185, 0.8411, 0.9332], ["O", 0.7854, 0.0374, 0.9433], ["Ti", 0.5157, 0.1542, 0.5557], ["O", 0.2917, 0.649, 0.6352], ["Nb", 0.3501, 0.9901, 0.7734], ["O", 0.8474, 0.0047, 0.7268], ["O", 0.4613, 0.2796, 0.6392], ["Nb", 0.9938, 0.7073, 0.8429], ["O", 0.8904, 0.1492, 0.6734], ["O", 0.6869, 0.0405, 0.6392], ["O", 0.9722, 0.0913, 0.8324], ["O", 0.4005, 0.2571, 0.5508], ["O", 0.6368, 0.8944, 0.495], ["O", 0.9112, 0.4008, 0.8661], ["O", 0.2917, 0.4913, 0.6994], ["Nb", 0.7665, 0.2861, 0.5517], ["O", 0.6035, 0.2762, 0.8034], ["O", 0.3856, 0.8629, 0.9875], ["Nb", 0.7753, 0.5503, 0.886], ["O", 0.6871, 0.8678, 0.5871], ["O", 0.6405, 0.6339, 0.5558], ["O", 0.46, 0.0427, 0.5216], ["O", 0.8447, 0.9252, 0.4578], ["O", 0.6757, 0.2707, 0.6483], ["O", 0.8222, 0.1536, 0.4752], ["Nb", 0.8714, 0.0502, 0.7772], ["O", 0.0875, 0.5598, 0.8185], ["Nb", 0.602, 0.2966, 0.863], ["O", 0.1301, 0.3071, 0.4828], ["O", 0.6142, 0.8982, 0.8568], ["O", 0.1335, 0.6635, 0.7318], ["O", 0.1298, 0.8029, 0.8148], ["O", 0.6411, 0.2825, 0.9176], ["Nb", 0.4052, 0.4022, 0.5273], ["O", 0.3662, 0.9242, 0.6626], ["O", 0.8218, 0.9865, 0.5424], ["O", 0.8793, 0.4316, 0.7688], ["Nb", 0.0026, 0.4028, 0.6692], ["O", 0.8667, 0.5873, 0.8343], ["O", 0.6091, 0.2856, 0.576], ["O", 0.0775, 0.5481, 0.6606], ["O", 0.0521, 0.2161, 0.9037], ["O", 0.1661, 0.8095, 0.9389], ["O", 0.7138, 0.2677, 0.7341], ["Ti", 0.582, 0.7628, 0.5783], ["O", 0.9475, 0.7265, 0.7861], ["O", 0.0993, 0.0268, 0.675], ["O", 0.4678, 0.8062, 0.5463], ["O", 0.8949, 0.9414, 0.6328], ["O", 0.7977, 0.6591, 0.495], ["O", 0.3154, 0.0607, 0.7243], ["Nb", 0.6805, 0.5657, 0.5077], ["O", 0.4982, 0.086, 0.6024], ["O", 0.9442, 0.7938, 0.9631], ["O", 0.9214, 0.2643, 0.5318], ["O", 0.0835, 0.6269, 0.9765], ["Nb", 0.9627, 0.235, 0.8621], ["O", 0.8149, 0.2006, 0.8812], ["O", 0.2658, 0.4783, 0.5297], ["O", 0.5779, 0.6541, 0.9757], ["O", 0.5145, 0.5707, 0.7495], ["O", 0.0403, 0.3149, 0.8185], ["O", 0.2372, 0.7042, 0.4828], ["O", 0.733, 0.4141, 0.5163], ["O", 0.8486, 0.3926, 0.6809], ["Nb", 0.0899, 0.959, 0.8338], ["O", 0.133, 0.6741, 0.879], ["Nb", 0.57, 0.2279, 0.7519], ["Nb", 0.356, 0.3509, 0.9187], ["Nb", 0.9667, 0.4564, 0.8159], ["Nb", 0.0554, 0.7967, 0.7541], ["O", 0.5381, 0.4891, 0.664], ["Nb", 0.4529, 0.4878, 0.7085], ["Ti", 0.0387, 0.7138, 0.9333], ["O", 0.4156, 0.9002, 0.4554], ["O", 0.9889, 0.8529, 0.7098], ["Ti", 0.4301, 0.6946, 0.7697], ["O", 0.2463, 0.4321, 0.944], ["O", 0.2674, 0.4907, 0.4453], ["O", 0.2716, 0.4638, 0.8663], ["O", 0.6284, 0.0806, 0.4499], ["O", 0.4733, 0.343, 0.7325], ["O", 0.3502, 0.6706, 0.9489], ["O", 0.2838, 0.005, 0.9429], ["Nb", 0.7489, 0.0215, 0.4959], ["O", 0.8054, 0.3686, 0.5948], ["O", 0.8159, 0.1543, 0.593], ["Ti", 0.8343, 0.2464, 0.6355], ["O", 0.4558, 0.3333, 0.8691], ["O", 0.967, 0.8556, 0.8577], ["O", 0.9114, 0.3435, 0.4467], ["O", 0.0421, 0.5423, 0.4714], ["O", 0.224, 0.0187, 0.8076], ["O", 0.884, 0.2585, 0.9647], ["O", 0.6902, 0.436, 0.8601], ["O", 0.124, 0.1352, 0.9745], ["Ti", 0.7842, 0.9873, 0.5988], ["Nb", 0.2013, 0.6199, 0.684], ["O", 0.5864, 0.1294, 0.8622], ["O", 0.4745, 0.4562, 0.5781], ["O", 0.0306, 0.3319, 0.7155], ["O", 0.3961, 0.3274, 0.4785], ["O", 0.6504, 0.1627, 0.9834], ["O", 0.4716, 0.4829, 0.9245], ["O", 0.6681, 0.144, 0.5304], ["O", 0.1293, 0.0113, 0.8836], ["Nb", 0.3847, 0.764, 0.6562], ["Ti", 0.5864, 0.0248, 0.826], ["O", 0.492, 0.0931, 0.778], ["Nb", 0.2571, 0.6026, 0.8493], ["O", 0.3198, 0.858, 0.8775], ["O", 0.428, 0.2837, 0.9605], ["O", 0.5139, 0.5037, 0.4958], ["Nb", 0.4984, 0.6333, 0.9251], ["O", 0.9259, 0.6574, 0.8966], ["O", 0.7258, 0.0368, 0.7984], ["O", 1.0, 0.9483, 0.7815]]}, "definitions": "The barrier for holes is the channel's valence edge less the insulator's, and that for electrons is the insulator's conduction edge less the channel's. By our own rule, the glass's valence edge passes over one filled level for every 20 anions, which in oxides usually puts it 0.2 to 0.7 eV under the highest, and with nitrogen can put it further. Its conduction edge passes over up to as many empty levels that are spread over fewer than ten atoms.", "run_times": ["r²SCAN and HSE06 on the channel's crystal in our DFT code (8 atoms): 279 s on 16 vCPUs (AMD EPYC).", "melt, quench and vibrations of the glass with PET-MAD, 6 runs (104 atoms): 1,770 to 3,631 s each on 4 vCPUs (AMD EPYC).", "r²SCAN relaxation of the glass in our DFT code, 6 runs (104 atoms): 393 to 1,127 s each on 16 vCPUs (AMD EPYC, Intel Xeon).", "levels of the glass in our DFT code, once with HSE06 and twice with dielectric-dependent PBE0, 6 runs (104 atoms): 400 to 1,163 s each on 16 vCPUs (AMD EPYC, Intel Xeon).", "melt and quench of the insulator on the channel with PET-MAD, 10 runs (234 atoms): 560 to 1,214 s each on 16 vCPUs (AMD EPYC, Intel Xeon).", "r²SCAN relaxation of the stack in our DFT code, 10 runs (234 atoms): 339 to 1,040 s each on 16 vCPUs (AMD EPYC, Intel Xeon)."]}